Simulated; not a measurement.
{"formula": "UPtGe", "space_group": "Imm2", "property": "relaxed structure and formation energy", "method": {"name": "r²SCAN", "program": "dft", "known_error": "On compounds of Pa to Cm in our tests, with or without rVV10, it missed over 50 measured formation enthalpies by 0.07 to 0.08 eV per atom and 147 volumes by 2.2% on average."}, "notes": ["A learned potential took the relaxation's first steps, and DFT finished it. No distortion of lower symmetry was looked for, except any that an order of spins or orbitals brings, so the crystal may be unstable against one.", "The values with spin–orbit coupling rest on a further run, with no atom moved and the spins started along c. All the others leave it out. With Pa to Cm we haven't tested the coupling's effect on the formation energy, which can differ much between functionals.", "The hull is built from a list of measured and predicted phases of these elements, in the same method. Most of those were relaxed by a learned potential and then loosely by DFT, which in a few left the potential's cell as it was.", "In our tests the cohesive energies of 22 transition metals missed by 0.4 eV per atom on average, and a compound carries its elements' errors in proportion.", "In our tests the cohesive energies of Th to Cm missed by up to 1 eV per atom.", "A label such as U1 counts that element's sites, in the structure's order.", "The formation energy is relative to α-U, fcc Pt and diamond Ge.", "A partly filled 5f shell has several states in r²SCAN, and a calculation can end in one that is up to 0.1 eV per atom above the lowest, with another gap and another ranking of the magnetic orders. In our tests, r²SCAN's volumes for metals with moments on uranium ran from 4% too small to 7% too large.", "The moments on uranium are the spins alone, without the orbital moment, which opposes the spin and is usually as large or larger. The real moments on uranium, and their order, may be quite different, and in many such metals they vanish.", "Uranium has no stable isotope, so this crystal is radioactive.", "r²SCAN can give a metal moments that are too large, or that the real one lacks, and can choose the wrong order."], "caution": "Some of these results are doubtful; see the notes after them.", "values": {"formation_energy_eV_per_atom": -0.867, "energy_above_hull_meV_per_atom": 0, "cohesive_energy_eV_per_atom": 5.88, "band_gap_eV": 0.0, "states_at_fermi_level_per_eV_per_atom": 0.47, "unenhanced_sommerfeld_coefficient_mJ_per_K2_per_mol_of_atoms": 1.11, "density_g_per_cm3": 13.96, "volume_Å3_per_atom": 20.05, "magnetic_order": "antiferromagnetic", "kind_of_order_is_decided_in_this_method": true, "net_moment_μB_per_formula_unit": 0.0, "formation_energy_with_spin_orbit_eV_per_atom": -0.868, "band_gap_with_spin_orbit_eV": 0.0, "states_at_fermi_level_with_spin_orbit_per_eV_per_atom": 0.47, "dimensions_of_bonding": 3, "is_polar": true, "nearest_neighbours_Å": {"Pt–Ge": 2.54, "U–Ge": 3.05, "U–Pt": 3.07}, "neighbours": {"U1": "6 Ge (4 at 3.05 and 2 at 3.13 Å), 6 Pt (2 at 3.14 and 4 at 3.19 Å) and 2 U at 3.65 Å", "U2": "6 Pt (4 at 3.07 and 2 at 3.10 Å), 6 Ge (4 at 3.17 and 2 at 3.19 Å) and 2 U at 3.65 Å", "Pt": "3 Ge (2 at 2.54 and 1 at 2.55 Å), 6 U at 3.07 to 3.19 Å and 1 Pt at 3.11 Å", "Ge": "3 Pt (2 at 2.54 and 1 at 2.55 Å), 6 U at 3.05 to 3.19 Å and 1 Ge at 3.12 Å"}, "lowest_mixture_of_other_formulas": [{"formula": "U3Pt4Ge2", "space_group": "C2/m", "share_of_atoms": 0.75, "formation_energy_eV_per_atom": -0.889, "structure_is_from": "Alexandria"}, {"formula": "UGe2", "space_group": "Cmmm", "share_of_atoms": 0.25, "formation_energy_eV_per_atom": -0.398, "structure_is_from": "the Materials Project"}], "energy_above_that_mixture_meV_per_atom": -101}, "measured": ["Measured at an unlisted temperature: a = 4.329 Å, b = 7.188 Å and c = 7.517 Å (Hoffmann et al., Solid State Sciences 3, 697, 2001; COD 1535513). The relaxed volume is 2.8% larger. In the measured cell, the relaxed fractional coordinates put every atom within 0.05 Å of its measured place.", "The measured magnetic order is antiferromagnetic, with the moments in a cycloid, at low temperature (quoted by Troć et al., Physical Review B, 2004).", "The measured Néel temperature is about 51 K (quoted by Miyake et al., arXiv:1811.11952, 2018).", "The measured direction of the moments is in the plane of the 4.33 Å and 7.52 Å axes, turning in a cycloid (quoted by Troć et al., Physical Review B, 2004).", "A real order can be non-collinear, or repeat over a longer distance than any of the few arrangements that are calculated.", "Measured: volume 19.49 Å³/atom (diffraction).", "Measured: volume 19.36 Å³/atom (diffraction)."], "structure": {"cell": {"a": 4.375, "b": 7.252, "c": 7.582}, "sites": [["U", "2a", 0, 0, 0], ["U", "2b", 0, 0.5, 0.0559], ["Pt", "4d", 0, 0.2144, 0.3599], ["Ge", "4d", 0, 0.2848, 0.6892]], "relaxed_in": "r²SCAN", "before_relaxation": {"source": "a measured one from the Crystallography Open Database", "space_group": "Imm2", "cell": {"a": 4.329, "b": 7.188, "c": 7.517}, "sites": [["U", "2a", 0, 0, 0], ["U", "2b", 0, 0.5, 0.0656], ["Pt", "4d", 0, 0.2085, 0.362], ["Ge", "4d", 0, 0.2795, 0.6912]]}}, "notes_on_the_results": {"notes": ["The states at the Fermi level are averaged over about 0.1 eV. Its bands overlap so little that this average may be what gives it most of them, so they and the Sommerfeld coefficient are only rough.", "Another structure of this formula, one from the Materials Project in space group Pnma, lies 5 meV per atom above the crystal, which counts as a tie, and has nearly the same volume.", "The relaxed crystal is itself among the listed phases, one from the Materials Project, and the Materials Project or the COD lists a sample in its space group.", "Any gap is under 0.05 eV, as the valence and conduction bands touch or nearly do. DFT can miss strong correlation in the 5f bands of uranium, so the real states at the Fermi level may be quite different."]}, "run_times": {"relaxation_and_ground_state": ["r²SCAN single point, 5 runs (6 atoms): from 36 s (360 k-points, light settings) to 3.1 min (768 k-points, spin-polarised) on 4 vCPUs (AMD EPYC), summing to 7.5 min.", "r²SCAN single point, 9 runs (12 atoms, spin-polarised): from 37 s (180 k-points, light settings) to 3.9 min (384 k-points) on 16 vCPUs (AMD EPYC), summing to 11 min.", "r²SCAN relaxation, 3 runs (spin-polarised): from 6.8 min (6 atoms, 360 k-points, 14 steps) to 13 min (12 atoms, 180 k-points, 10 steps) on 16 vCPUs (AMD EPYC), summing to 28 min.", "r²SCAN single point with band energies (12 atoms, 384 k-points, bands at 282 k-points, spin-polarised): 4.8 min on 16 vCPUs (AMD EPYC).", "r²SCAN single point with density of states (12 atoms, 98 k-points, 784-point k-mesh for the density of states, spin-polarised): 2.2 min on 16 vCPUs (AMD EPYC).", "r²SCAN+SOC single point with density of states (12 atoms, 98 k-points, 784-point k-mesh for the density of states): 12 min on 16 vCPUs (AMD EPYC).", "Together these used 16 vCPU-hours."]}}